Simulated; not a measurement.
{"formula": "Ag2Au2Sb", "space_group": "P4/mbm", "property": "relaxed structure and formation energy", "method": {"name": "r²SCAN", "program": "dft", "known_error": "On compounds other than oxides and halides in our tests, it missed measured formation enthalpies by 0.06 eV per atom and volumes by 1.6% on average. Its competing phases and elements may have used any of our builds. Put on one zero, their energies agreed within 0.13 meV per atom in nine of ten, but about one magnetic run in fifty ended in another state."}, "notes": ["A learned potential took the relaxation's first steps, and DFT finished it. No distortion of lower symmetry was looked for, except any that an order of spins or orbitals brings, so the crystal may be unstable against one.", "The values with spin–orbit coupling rest on a further run, with no atom moved. All the others leave it out.", "The hull is built from a list of measured and predicted phases of these elements, in the same method. Most of those were relaxed by a learned potential and then loosely by DFT, which in a few left the potential's cell as it was.", "In our tests the cohesive energies of 22 transition metals missed by 0.4 eV per atom on average, and a compound carries its elements' errors in proportion.", "The states at the Fermi level are averaged over about 0.1 eV.", "The formation energy is relative to fcc Ag, fcc Au and rhombohedral Sb.", "Our list of phases has no other structure of this formula, so none was compared."], "caution": "Some of these results are doubtful; see the notes after them.", "values": {"formation_energy_eV_per_atom": 0.029, "energy_above_hull_meV_per_atom": 98, "cohesive_energy_eV_per_atom": 3.0, "band_gap_eV": 0.0, "states_at_fermi_level_per_eV_per_atom": 0.33, "unenhanced_sommerfeld_coefficient_mJ_per_K2_per_mol_of_atoms": 0.77, "density_g_per_cm3": 12.28, "volume_Å3_per_atom": 19.79, "magnetic_order": "none", "formation_energy_with_spin_orbit_eV_per_atom": 0.034, "band_gap_with_spin_orbit_eV": 0.0, "states_at_fermi_level_with_spin_orbit_per_eV_per_atom": 0.33, "dimensions_of_bonding": 3, "is_polar": false, "nearest_neighbours_Å": {"Ag–Au": 2.78, "Au–Sb": 2.99}, "neighbours": {"Ag": "6 Au (2 at 2.78 and 4 at 2.86 Å), 3 Ag (1 at 2.85 and 2 at 3.05 Å) and 4 Sb at 3.53 Å", "Au": "6 Ag (2 at 2.78 and 4 at 2.86 Å), 2 Sb at 2.99 Å and 2 Au at 3.05 Å", "Sb": "4 Au at 2.99 Å, 2 Sb at 3.05 Å and 8 Ag at 3.53 Å"}, "lowest_mixture_of_other_formulas": [{"formula": "Ag4Au3", "space_group": "Immm", "share_of_atoms": 0.7, "formation_energy_eV_per_atom": -0.074, "structure_is_from": "Alexandria"}, {"formula": "AuSb2", "space_group": "Pa-3", "share_of_atoms": 0.3, "formation_energy_eV_per_atom": -0.059, "structure_is_from": "the Materials Project"}], "energy_above_that_mixture_meV_per_atom": 98}, "structure": {"cell": {"a": 8.056, "c": 3.049}, "sites": [["Ag", "4g", 0.1249, 0.6249, 0], ["Au", "4h", 0.3287, 0.8287, 0.5], ["Sb", "2b", 0, 0, 0.5]], "relaxed_in": "r²SCAN", "before_relaxation": {"source": "a calculated one from the Alexandria database", "space_group": "P4/mbm", "cell": {"a": 7.844, "c": 3.277}, "sites": [["Ag", "4g", 0.1608, 0.6608, 0], ["Au", "4h", 0.3646, 0.8646, 0.5], ["Sb", "2b", 0, 0, 0.5]]}}, "notes_on_the_results": {"notes": ["The crystal's relaxation moved far from the starting structure.", "No lower state came from starting with parallel or opposed spins."]}, "run_times": {"relaxation_and_ground_state": ["The learned potential PET-MAD, first guess at the structure, which DFT may not use (10 atoms): 14 s on 4 vCPUs (AMD EPYC).", "r²SCAN single point, 7 runs (10 atoms): from 15 s (192 k-points, light settings) to 29 s (450 k-points) on 4 vCPUs (Intel Xeon), summing to 2.6 min.", "r²SCAN single point, 3 runs (20 atoms, 96 k-points, spin-polarised, light settings): 8 to 32 s each on 16 vCPUs, summing to 57 s.", "r²SCAN relaxation (10 atoms, 192 k-points, 6 steps): 24 s on 4 vCPUs (Intel Xeon).", "r²SCAN relaxation (10 atoms, 450 k-points, 10 steps): 13 s on 16 vCPUs (AMD EPYC).", "r²SCAN single point with band energies (10 atoms, 224 k-points, bands at 133 k-points): 11 s on 16 vCPUs (Intel Xeon).", "r²SCAN single point with density of states (10 atoms, 108 k-points, 864-point k-mesh for the density of states): 26 s on 4 vCPUs (Intel Xeon).", "r²SCAN+SOC single point with density of states (10 atoms, 108 k-points, 864-point k-mesh for the density of states): 14 s on 16 vCPUs (AMD EPYC).", "Together these used 40 vCPU-minutes."]}}